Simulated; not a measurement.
{"formula": "K4NaI5", "space_group": "R-3m", "property": "refractive index and optical absorption", "method": {"name": "r²SCAN+rVV10 by independent particles, moved to HSE06's gap, without excitons, local fields, phonons or spin–orbit coupling", "program": "dft", "known_error": "In our tests on 54 crystals with direct gaps over 1.2 eV, it missed the refractive index measured below the gap by 3% on average, while Abbe numbers were about a quarter too high, and absorption near the edge was often only half the measured."}, "notes": ["The onsets rest on HSE06's gap, which is too narrow in such halides, and leave out excitons, which lower a real edge and so take back part of that error. In our tests on five, that gap lay from 1.5 eV under the measured edge of absorption to 0.3 above it.", "The remaining notes are on the crystal's structure and ground state.", "The gap of a halide in r²SCAN+rVV10 is typically 25 to 35% too narrow, by our tests.", "With spin–orbit coupling a gap in r²SCAN+rVV10 is usually too narrow, so it needn't be nearer the real one than the gap without."], "caution": "Some of these results are doubtful; see the notes after them.", "values": {"refractive_index_at_long_wavelengths": 1.75, "electronic_permittivity": 3.06, "refractive_index_at_589_nm": 1.79, "birefringence_at_long_wavelengths": 0.002, "birefringence_at_589_nm": 0.002, "abbe_number": 27, "onset_of_direct_absorption_at_1_per_μm_eV": 4.94, "onset_above_band_gap_eV": 0.03, "onset_of_direct_absorption_at_10_per_μm_eV": 5.78, "direct_absorption_at_589_nm_per_μm": 0, "efficiency_of_an_ideal_solar_cell_0.5_μm_thick_by_direct_absorption_percent": 0.0}, "structure": {"cell": {"a": 4.851, "c": 60.073}, "sites": [["K", "6c", 0, 0, 0.2012], ["K", "6c", 0, 0, 0.3965], ["Na", "3a", 0, 0, 0], ["I", "3b", 0, 0, 0.5], ["I", "6c", 0, 0, 0.0977], ["I", "6c", 0, 0, 0.3047]], "relaxed_in": "r²SCAN+rVV10", "starting_structure": "a calculated one from the Alexandria database"}, "ground_state": {"method": "r²SCAN+rVV10", "program": "dft", "energy_above_hull_meV_per_atom": 6, "magnetic_order": "none"}, "notes_on_the_results": {"notes": ["Every transition is moved up by 0.42 eV, which makes the least direct gap 4.91 eV, as in HSE06. That is also its band gap.", "The transition across r²SCAN+rVV10's least direct gap, at Γ, is allowed: its Kane energy 2|p|²/m is 8.97 eV, as a mean over polarisations (9.0 across c and 8.9 along c). That is summed over the 3 transitions within about 0.03 eV of the lowest.", "The polarisations' onsets lie close together: their spread, from where one reaches 1 per μm to where all do, is 0.02 eV.", "Up to 12 eV, the mean ε₂, smoothed by 0.1 eV, has peaks of 6.5 at 6.9 eV and 5.9 at 9.0 eV.", "Spin–orbit coupling, which is left out, narrows the least direct gap by 0.34 eV, and may move the onsets by as much."]}, "run_times": {"this_property": ["HSE06 single point with band energies (10 atoms, 16 k-points, bands at 3 k-points): 17 s on 16 vCPUs (Intel Xeon).", "r²SCAN+rVV10 single point with independent-particle optics (10 atoms, 49 k-points, 133 bands, k·p interpolation between the k-points): 64 s on 4 vCPUs (Intel Xeon).", "r²SCAN+rVV10 single point with independent-particle optics (10 atoms, 49 k-points, 1 k-point for the optics, 32 empty bands): 42 s on 4 vCPUs (Intel Xeon).", "Together these used 12 vCPU-minutes."]}}